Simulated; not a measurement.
{"formula": "BaInVF6", "space_group": "P3m1", "property": "lattice thermal conductivity", "of": {"temperature_K": 600}, "method": {"name": "the phonons' Boltzmann equation with three-phonon, four-phonon and isotope scattering but none by spins, and wave-like tunnelling between branches, on forces from r²SCAN+U", "program": "The DFT code, phono3py 4.13 and FourPhonon 1.3, with our own scripts for the force constants", "known_error": "In our tests near 300 K, some in PBEsol, crystals that were too anharmonic for this method or had imaginary modes came out at 0.3 to 4 times the measured value."}, "notes": ["The crystal is taken as perfectly ordered, and any mixing of its elements on one kind of site, as in a solid solution, would usually lower the conductivity, and greatly if their masses differ widely.", "The forces are those of the ferromagnetic state that was calculated, at 0 K. Heat that the spins carry is left out, and so is their scattering of phonons. That scattering would lower the lattice's part, above all where the spins are disordered. In our test at 300 K, MnF₂, MnO and MnTe, and NiO and Fe₂O₃ with a U, came out at 0.7 to 1.4 times their measured conductivities, but Cr₂O₃ at 3.4 times.", "An element's sites are numbered in the order in which the structure lists them.", "Wavevectors q are in the reciprocal axes of the conventional cell.", "The remaining notes are on the crystal's structure and ground state.", "In our tests on five chlorides and bromides, the gap in r²SCAN with a U was up to 1.5 eV too narrow. We have tested no fluoride, whose gap may be several eV too narrow.", "r²SCAN+U can choose the wrong magnetic order, or give one to a crystal that really has none."], "caution": "Some of these results are doubtful; see the notes after them.", "structure": {"cell": {"a": 5.814, "c": 4.627}, "sites": [["Ba", "1a", 0, 0, 0], ["In", "1b", "1/3", "2/3", 0.4671], ["V", "1c", "2/3", "1/3", 0.685], ["F", "3d", 0.5075, 0.4925, 0.9221], ["F", "3d", 0.8346, 0.1654, 0.4743]], "relaxed_in": "r²SCAN+U (U = 1 eV on V)", "starting_structure": "a calculated one from the Alexandria database"}, "values": {"conductivity_W_per_m_K": null}, "ground_state": {"method": "r²SCAN+U", "program": "dft", "energy_above_hull_meV_per_atom": 49, "magnetic_order": "ferromagnetic", "kind_of_order_is_decided_in_this_method": false}, "notes_on_the_results": {"notes": ["The conductivity isn't settled, since at 600 K the calculated widths of its phonons are on average 36.4% of their frequencies, counting none as over 100%, and we trust this perturbation theory only up to 8%. Without four-phonon scattering, whose calculated rates are unsure once they are so high, the mean width would be 15.8%. The fitted force constants give no imaginary phonon.", "The solution itself came to 0.63 W/(m K), as a mean over directions. That and the figures below may be far off, and count as no values. In our tests, crystals that were too anharmonic mostly came out at 0.4 to 0.9 times their measured conductivities, but CuI at 4 times. The force constants were fitted to the forces in 158 randomly displaced supercells, with Born charges found by perturbation theory with PBEsol+U, on the crystal as relaxed in that, with a U of 2.4 eV on V.", "By direction, the solution came to 0.66 W/(m K) in the plane of a and b, and 0.55 along c.", "The heat capacity is 2.67 MJ/(m³ K). In displacements as large as classical thermal motion's, the cubic forces are 30% of the harmonic ones. The strongest bonds set that figure, which says little of a loosely held atom. Over all the modes, most of which carry little heat, the phonons' widths are on average 36.4% of their frequencies, and would be 15.8% without four-phonon scattering. Four-phonon collisions make 45% of the scattering of those that carry the heat.", "Half of the heat is carried by phonons below 103 cm⁻¹, and nine tenths below 492, in a spectrum that reaches 562 and whose widest gap runs from 380 to 443. Half is carried by free paths of over 0.21 nm, in modes that hold 9.0% of the heat capacity. Half is carried by phonons that are faster than 1.5 km/s, and half by those that live longer than 0.15 ps. These medians follow whichever modes still carry the heat, so more scattering can raise them.", "By frequency, in steps of 100 cm⁻¹ from zero, the shares of the heat are 49, 13, 15, 8, 6 and 9%. By branch, counted from the lowest at each wavevector, the first 6 carry 13, 16, 7, 4, 3 and 1%, and the other 21 together 56%.", "These are the 8 modes with the largest shares of the heat on this mesh of 1,053 wavevectors, each with its number of equivalent wavevectors, its frequency, speed and lifetime, and their joint share: branch 2 at q = (1/9, 0, 0), ×6, 15 cm⁻¹, 2.0 km/s, 3.7 ps, 4.0%; branch 1 at q = (1/9, 0, 0), ×6, 14 cm⁻¹, 1.9 km/s, 2.7 ps, 2.5%; branch 3 at q = (0, 0, 1/13), ×2, 20 cm⁻¹, 3.6 km/s, 2.4 ps, 2.0%; branch 1 at q = (0, 1/9, 1/13), ×6, 16 cm⁻¹, 1.7 km/s, 2.7 ps, 1.7%; branch 1 at q = (1/9, 0, 1/13), ×6, 16 cm⁻¹, 1.9 km/s, 2.1 ps, 1.5%; branch 2 at q = (1/9, 1/9, 1/13), ×12, 28 cm⁻¹, 2.1 km/s, 0.74 ps, 1.1%; branch 2 at q = (0, 0, 1/13), ×2, 11 cm⁻¹, 2.0 km/s, 4.2 ps, 1.1%; branch 1 at q = (0, 0, 1/13), ×2, 11 cm⁻¹, 2.0 km/s, 4.2 ps, 1.1%. The modes nearest Γ also stand for the longer waves that the mesh misses, so their shares, and those of the lowest frequencies, depend on the mesh. The four-phonon rates are sampled at random, so the lifetime and share of a mode that is scattered mostly that way can be far off.", "It would be 23% higher without four-phonon scattering, the same with one isotope of each element, and the same by relaxation times. Tunnelling between modes gives 79% of it, or 0.50 W/(m K), which is left out of the shares of the heat above. In grains of 100 nm, whose walls scatter every phonon, it is 0.62 W/(m K), or 98% as much. That includes 0.50 W/(m K) of tunnelling, which was calculated again with the walls' scattering added to the modes' widths. Of the heat in those grains, tunnelling aside, half is carried below 105 cm⁻¹ and nine tenths below 492, and the lowest three branches carry 35%. With tunnelling, the conductivity within such a grain is 0.66 W/(m K) along a, 0.66 along b and 0.55 along c. Tunnelling isn't calculated again for the mean values without four-phonon scattering and with one isotope of each element, but is held at 0.50 W/(m K).", "By the fitted force constants, the lowest optical mode at Γ is 48 cm⁻¹, moving the atoms mostly along c, with 66% of its kinetic energy on In, 21% on F (13% on F1) and 12% on V; and the lowest mode of the waves that double the cell, at L, is 30 cm⁻¹, with 63% of its kinetic energy on In and 31% on Ba. Under 40 cm⁻¹ the fit can be off by tens of cm⁻¹, and can hide a weak instability. A mode can be low because its atoms are heavy, so these shares needn't show which atom is held most loosely.", "At 600 K its phonons are strongly damped. Heat then also shifts their frequencies, which is left out, and can change the value by a third or more.", "A separate calculation of its harmonic spectrum, by frozen waves, found no imaginary mode at its own wavevectors.", "The remaining notes are on the crystal's structure and ground state.", "The magnetic order is undecided, since the lowest states are too close to rank with confidence.", "The gap depends on the order: in r²SCAN+U and on the same k-points, another state, with opposed spins and no net moment, has a gap that is 0.10 eV wider."]}, "run_times": {"this_property": ["Drawing of randomly displaced supercells: 1 s on 4 vCPUs (AMD EPYC).", "r²SCAN+U single point, 162 runs (spin-polarised): from 16 s (27 atoms, 18 k-points) to 64 s (45 atoms, 16 k-points) on 16 vCPUs, summing to 88 min.", "PBEsol+U single point, 5 runs (9 atoms, spin-polarised): from 7 s (48 k-points, light settings) to 19 s (384 k-points) on 4 vCPUs (AMD EPYC), summing to 51 s.", "PBEsol+U search for the lowest filling of the orbitals, 2 runs (9 atoms, 36 k-points, spin-polarised, light settings): 7 to 19 s each on 4 vCPUs (AMD EPYC).", "PBEsol+U relaxation (9 atoms, 80 k-points, spin-polarised, 8 steps): 20 s on 4 vCPUs (AMD EPYC).", "PBEsol+U single point with band energies, 2 runs (9 atoms, 384 k-points, spin-polarised): 23 s (bands at 41 k-points) and 34 s (bands at 88 k-points) on 4 vCPUs (AMD EPYC).", "PBEsol+U DFPT permittivity and Born charges with their ground state (9 atoms, 150 k-points, further k-points of its own for the field's response, spin-polarised): 23 s on 16 vCPUs (AMD EPYC).", "phono3py and FourPhonon, phonon Boltzmann transport with three-phonon scattering and randomly sampled four-phonon processes, after a fit of force constants to given forces (9 atoms, 1,053 three-phonon q-points): 4.0 min on 16 vCPUs (Intel Xeon).", "Together these used 25 vCPU-hours."]}}